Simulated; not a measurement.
{"formula": "Fe2I5Br", "space_group": "P1", "property": "refractive index and optical absorption", "method": {"name": "r²SCAN+U+rVV10 by independent particles, moved to HSE06's gap, without excitons, local fields, phonons or spin–orbit coupling", "program": "dft", "known_error": "We have no test on magnets, and in our tests on 54 other crystals with direct gaps over 1.2 eV, it missed the refractive index measured below the gap by 3% on average."}, "notes": ["In a magnet one shift for all transitions is crude, and those within an ion's own shell, which colour many such crystals, are missing. Local fields would lower the index and the absorption most for light polarised perpendicular to its chains. If p, d or f levels of I form a band edge, spin–orbit coupling mixes them, which can brighten a weak or forbidden transition, though not one that parity forbids.", "The onsets share the error of HSE06's gap. In our tests on 44 magnetic insulators of 3d metals, HSE06 missed the measured gap, mostly an edge of absorption, by 0.7 eV on average, and was usually too wide.", "The remaining notes are on the crystal's structure and ground state.", "In our tests on five chlorides and bromides, the gap in r²SCAN with a U was up to 1.5 eV too narrow.", "With spin–orbit coupling a gap in r²SCAN+U+rVV10 is usually too narrow, so it needn't be nearer the real one than the gap without.", "r²SCAN+U+rVV10 can choose the wrong magnetic order, or give one to a crystal that really has none."], "caution": "Some of these results are doubtful; see the notes after them.", "structure": {"cell": {"a": 7.192, "b": 7.214, "c": 7.249, "alpha": 100.56, "beta": 100.34, "gamma": 119.51}, "sites": [["Fe", "1a", 0, 0, 0], ["Fe", "1a", 0.4941, 0.5028, 0.5027], ["I", "1a", 0.0535, 0.7186, 0.1126], ["I", "1a", 0.3879, 0.3923, 0.1117], ["I", "1a", 0.5507, 0.2223, 0.6132], ["I", "1a", 0.7188, 0.0542, 0.1149], ["I", "1a", 0.8889, 0.8882, 0.6097], ["Br", "1a", 0.235, 0.5538, 0.609]], "relaxed_in": "r²SCAN+U+rVV10 (U = 2.5 eV on Fe)", "starting_structure": "a calculated one from the Alexandria database"}, "values": {"refractive_index_at_long_wavelengths": 2.27, "electronic_permittivity": 5.14, "refractive_index_at_589_nm": 2.89, "refractive_index_at_589_nm_by_polarisation": {"at 51° from c": 2.63, "at 38° from a": 2.74, "at 16° from b": 3.26}, "birefringence_at_long_wavelengths": 0.173, "birefringence_at_589_nm": 0.627, "abbe_number": null, "onset_of_direct_absorption_at_1_per_μm_eV": 2.11, "onset_above_band_gap_eV": 0.21, "onset_of_direct_absorption_at_10_per_μm_eV": 2.24, "direct_absorption_at_589_nm_per_μm": 0.93, "efficiency_of_an_ideal_solar_cell_0.5_μm_thick_by_direct_absorption_percent": 18.4}, "ground_state": {"method": "r²SCAN+U+rVV10", "program": "dft", "energy_above_hull_meV_per_atom": 131, "magnetic_order": "antiferromagnetic"}, "notes_on_the_results": {"notes": ["Every transition is moved up by 0.83 eV, which makes the least direct gap 2.02 eV, as in HSE06. The band gap in HSE06 is 1.90 eV, and without phonons nothing is absorbed between the two.", "The transition across r²SCAN+U+rVV10's least direct gap is forbidden or nearly so: its Kane energy 2|p|²/m is under 0.01 eV. No transition at that point up to 3.0 eV higher has a mean Kane energy of 1 eV.", "The polarisations' onsets lie close together: their spread, from where one reaches 1 per μm to where all do, is 0.06 eV.", "Up to 9 eV, the mean ε₂, smoothed by 0.1 eV, has peaks of 6.2 at 2.8 eV and 2.3 at 6.1 eV.", "Light of 589 nm lies above the direct gap, so the index there is the real part of a complex one, which we haven't tested and which can change fast with the wavelength. The mean index rises by 0.4836 from 656 to 486 nm, for an Abbe number of 3.9, which doesn't count, since the crystal absorbs at or near those wavelengths.", "Sunlight (AM1.5G) offers 17.0 mA/cm² above the band gap of 1.90 eV, of which a film 500 nm thick on a mirror, with no reflection at its front, absorbs 12.6 by direct transitions. With only the radiative loss of a perfect absorber with that gap, a film's efficiency would be 18.4%.", "Spin–orbit coupling, which is left out, narrows the band gap by an estimated 0.17 eV, and may move the onsets by as much. The absorption at 589 nm could then be much stronger."]}, "run_times": {"this_property": ["HSE06 single point with band energies (16 atoms, 12 k-points, bands at 7 k-points, spin-polarised): 62 s on 32 vCPUs (Intel Xeon).", "r²SCAN+U+rVV10 single point with independent-particle optics (16 atoms, 72 k-points, 247 bands, k·p interpolation between the k-points, spin-polarised): 5.5 min on 16 vCPUs (AMD EPYC).", "r²SCAN+U+rVV10 single point with independent-particle optics (16 atoms, 72 k-points, 1 k-point for the optics, 48 empty bands, spin-polarised): 3.6 min on 16 vCPUs (Intel Xeon).", "Together these used 3.0 vCPU-hours."]}}